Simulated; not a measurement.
{"formula": "Ce2Ir7", "space_group": "R-3m", "property": "Bader charges", "method": {"name": "r²SCAN, with Bader's analysis of the density", "program": "our DFT code", "known_error": "In our tests on over 100 crystals, our DFT code's and VASP's mean charges of an element differed by 0.01 e in the median, and by about 0.3 e at most, in perchlorates, where our DFT code's match a calculation with all the electrons."}, "notes": ["Sites are numbered by element in the order of the structure's list, and are given only where an element's atoms differ by 0.05 e or more.", "A Bader charge is not an oxidation state: in a salt it's usually smaller, and in an alloy it also counts how the atoms share the space.", "Our own script averages the atoms' charges, and gives any maximum of the density on a bond between two like atoms of a non-metal or metalloid to those atoms.", "Electrons between the atoms, as in an electride, count as an atom's unless the density has a maximum there.", "The values leave out spin–orbit coupling.", "The remaining notes are on the crystal's structure and ground state.", "r²SCAN leaves the 4f electron of trivalent Ce at the Fermi level, which can make an insulator a metal. A partly filled 4f shell has several states in r²SCAN, and a calculation can end in one that is up to 0.1 eV per atom above the lowest."], "caution": "The crystal's structure or ground state is in some doubt; see the notes after the results.", "values": {"mean_charges_e": {"Ce": 1.63, "Ir": -0.46}, "charges_of_unlike_sites_e": {"Ce1": 1.56, "Ce2": 1.69, "Ir1": -0.71, "Ir2": -0.34, "Ir3": -0.38, "Ir4": -0.4, "Ir5": -0.52}, "mean_basin_volumes_Å3": {"Ce": 18.0, "Ir": 17.6}}, "structure": {"cell": {"a": 5.282, "c": 39.457}, "sites": [["Ce", "6c", 0, 0, 0.3535], ["Ce", "6c", 0, 0, 0.4503], ["Ir", "3a", 0, 0, 0], ["Ir", "6c", 0, 0, 0.1111], ["Ir", "6c", 0, 0, 0.2221], ["Ir", "9d", 0.5, 0, 0.5], ["Ir", "18h", 0.166, 0.834, 0.7233]], "relaxed_in": "r²SCAN", "starting_structure": "a calculated one from the Materials Project"}, "ground_state": {"method": "r²SCAN", "program": "our DFT code", "energy_above_hull_meV_per_atom": 9, "magnetic_order": "ferromagnetic", "kind_of_order_is_decided_in_this_method": false}, "notes_on_the_results": {"notes": ["The remaining notes are on the crystal's structure and ground state.", "The magnetic order is undecided, since the lowest states are too close to rank with confidence. DFT often gives a metal weak moments that the real one lacks, so this one's may not be real."]}, "run_times": {"this_property": ["Our DFT code, r²SCAN single point with Bader charges (18 atoms, 392 k-points, spin-polarised): 2.7 min on 16 vCPUs (AMD EPYC)."]}}